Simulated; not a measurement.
{"formula": "Hf2Mn3Ge4", "space_group": "Fmmm", "property": "magnetic ground state among collinear orders", "method": {"name": "r²SCAN", "program": "dft", "known_error": "On metals of V to Ni other than oxides and halides in our tests, it told rightly whether a magnet has a net moment or is an antiferromagnet in 82 of 96, made strong magnets' net moments 14% too large on average, and gave moments to 13 of 22 that have no magnetic order. Its competing phases and elements may have used any of our builds. Put on one zero, their energies agreed within 0.13 meV per atom in nine of ten, but about one magnetic run in fifty ended in another state."}, "notes": ["The moments are spins alone, and a site's is that within a sphere whose radius is about 0.4 of its atom's shortest bond.", "A label such as Mn1 counts that element's sites, in the structure's order.", "The values with spin–orbit coupling rest on a further run, with no atom moved and the spins started along c. All the others leave it out.", "The polarisation is averaged over about 0.1 eV.", "Moments that are too large can reverse the polarisation's sign, as they do in iron.", "In our tests r²SCAN made most magnetic metals' net moments too large, a few by over half. A weak moment can be several times too large, and even a large one may not be real."], "caution": "Some of these results are doubtful; see the notes after them.", "values": {"magnetic_order": "ferromagnetic", "kind_of_order_is_decided_in_this_method": true, "net_moment_μB_per_formula_unit": 5.88, "magnetisation_T": 0.5, "site_moments_μB": {"Hf": -0.24, "Mn1": 2.72, "Mn2": 2.07, "Ge": -0.04}, "spin_polarisation_at_fermi_level_percent": 23, "with_spin_orbit": {"sizes_of_spin_moments_μB": {"Hf": 0.24, "Mn": {"from": 2.08, "to": 2.72}}, "net_spin_moment_μB_per_formula_unit": 5.94}, "without_it_on_the_same_k_points": {"sizes_of_spin_moments_μB": {"Hf": 0.24, "Mn": {"from": 2.09, "to": 2.72}}, "net_spin_moment_μB_per_formula_unit": 5.93}, "list_of_orders": [{"order": "parallel spins", "energy_meV_per_magnetic_atom": 0}, {"order": "spins opposed in none of the Mn2–Mn2 pairs at 2.56 Å, none of the Mn1–Mn2 pairs at 2.57 Å and all of the Mn2–Mn2 pairs at 6.03 Å", "energy_meV_per_magnetic_atom": 9.6}, {"order": "spins opposed in none of the Mn2–Mn2 pairs at 2.56 Å, half of the Mn1–Mn2 pairs at 2.57 Å and none of the Mn2–Mn2 pairs at 6.03 Å", "energy_meV_per_magnetic_atom": 39}, {"order": "spins opposed in all of the Mn2–Mn2 pairs at 2.56 Å, half of the Mn1–Mn2 pairs at 2.57 Å and all of the Mn2–Mn2 pairs at 6.03 Å", "energy_meV_per_magnetic_atom": 160}]}, "structure": {"cell": {"a": 5.12, "b": 8.915, "c": 12.061}, "sites": [["Hf", "8i", 0, 0, 0.3648], ["Mn", "4a", 0, 0, 0], ["Mn", "8e", 0.25, 0.25, 0], ["Ge", "16m", 0, 0.1653, 0.1632]], "relaxed_in": "r²SCAN", "starting_structure": "a calculated one from the Alexandria database"}, "ground_state": {"method": "r²SCAN", "program": "dft", "energy_above_hull_meV_per_atom": 107}, "notes_on_the_results": {"notes": ["By their coarse meshes of k-points, the list's energies can be several meV off.", "This is the lowest state found from 17 collinear starts. The list's distances and energies, per Mn, are from rougher runs with fewer k-points, on the structure relaxed from parallel spins. With the two compared states relaxed and with the full k-points, the best other state lies 7.2 meV per Mn higher. The list leaves out further states, from +69 up."]}}